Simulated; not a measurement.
{"formula": "RbMgVI6", "space_group": "C2", "property": "orbital make-up of the electronic states", "method": {"name": "r²SCAN+U+rVV10 (U = 1 eV on V), with Löwdin's projections of the states", "program": "our DFT code", "known_error": "In our tests on eleven compounds of Cr to Ni, VASP's U, which acts on other orbitals than our DFT code's, gave the d states 1 to 9 points more of the valence edge, in one made the lowest empty state another band's, and moved the d states' centre up by up to 0.4 eV and the anion's p down by up to 0.6 in the five where those were compared, while another choice of orbitals often changes a share by 10 to 60% of itself."}, "notes": ["Our DFT code projects the states on free atoms' orbitals, made orthogonal by Löwdin's method, and our own script averages over energy, so counts and shares are approximate.", "A shell's centre is the mean energy of the middle 80% of its filled states, over all its element's atoms, and its marks are the means around their 10% and 90% points. Its count includes its share of the bonds, so a formally empty shell has one too.", "Energies are from the valence-band top, and states are counted down to −17 eV. A shell may have gaps between its marks, so its centre is a mean and needn't be a level. Weight in a distant band can pull a mark far out, and the centre too.", "The U lowers the filled states of the shell that it acts on and raises the empty ones, so these figures depend on its size.", "The shares of the highest filled and the lowest empty state are means over any states that are degenerate with them. Those within 0.3 eV can differ, since a flatter band nearby can outweigh that state.", "The rest of the states lies in shells that aren't named, such as most elements' outer s, or in no orbital, as between the atoms. Most metals' empty p shells aren't projected on, so their neighbours' counts and shares take in part of that weight.", "These states are calculated without spin–orbit coupling, which would split I 5p and Rb 4p.", "The remaining notes are on the crystal's structure and ground state.", "In our tests on five chlorides and bromides, the gap in r²SCAN with a U was up to 1.5 eV too narrow.", "With spin–orbit coupling a gap in r²SCAN+U+rVV10 is usually too narrow, so it needn't be nearer the real one than the gap without.", "r²SCAN+U+rVV10 can choose the wrong magnetic order, or give one to a crystal that really has none.", "With a U, an order of the d orbitals can distort a crystal far more than it really does."], "caution": "The crystal's structure or ground state is in some doubt; see the notes after the results.", "structure": {"cell": {"a": 7.356, "b": 12.712, "c": 7.927, "beta": 90.54}, "sites": [["Rb", "2a", 0, 0, 0], ["Mg", "2b", 0, 0.3322, 0.5], ["V", "2b", 0, 0.6685, 0.5], ["I", "4c", 0.1278, 0.5051, 0.7069], ["I", "4c", 0.1759, 0.8118, 0.7059], ["I", "4c", 0.1924, 0.1803, 0.7055]], "relaxed_in": "r²SCAN+U+rVV10 (U = 1 eV on V)", "starting_structure": "a calculated one from the Alexandria database"}, "values": {"filled_shells": {"Rb 4p": {"electrons_per_atom": 6.0, "centre_eV": -10.09, "lower_mark_eV": -10.2, "upper_mark_eV": -10.0}, "V 3d": {"electrons_per_atom": 3.5, "centre_eV": -1.59, "lower_mark_eV": -3.0, "upper_mark_eV": -0.3}, "I 5p": {"electrons_per_atom": 5.5, "centre_eV": -1.52, "lower_mark_eV": -3.1, "upper_mark_eV": -0.3}}, "shares_within_0.3_eV_of_the_valence_band_top_percent": {"I 5p": 88, "V 3d": 11, "the rest": 1}, "shares_within_0.3_eV_of_the_conduction_band_bottom_percent": {"V 3d": 83, "I 5p": 15, "the rest": 2}, "shares_of_the_highest_filled_state_percent": {"I 5p": 87, "V 3d": 12, "the rest": 1}, "shares_of_the_lowest_empty_state_percent": {"V 3d": 86, "I 5p": 11, "the rest": 3}, "other_spins_edge_below_the_valence_band_top_eV": 0.12, "other_spins_edge_above_the_conduction_band_bottom_eV": 1.34, "top_and_bottom_have_opposite_spins": false}, "ground_state": {"method": "r²SCAN+U+rVV10", "program": "our DFT code", "energy_above_hull_meV_per_atom": 56, "magnetic_order": "ferromagnetic", "kind_of_order_is_decided_in_this_method": false}, "notes_on_the_results": {"notes": ["The highest energy at which Rb 4p holds most of the states is −10.03 eV, and the next band begins 6.15 eV above that.", "The remaining notes are on the crystal's structure and ground state.", "The crystal's relaxation began in space group P312 with 9 atoms in the primitive cell, and didn't keep that symmetry.", "The magnetic order is undecided, since the lowest states are too close to rank with confidence. The spins lie 7.3 Å or more apart and hardly couple, so they would be paramagnetic at all but the lowest temperatures.", "The electrons with a U may settle in several states, and this is the lowest that a search found in this cell."]}, "run_times": {"this_property": ["Our DFT code, r²SCAN+U+rVV10 single point with density of states (9 atoms, 4×4×4 k-mesh, 567-point k-mesh for the density of states, spin-polarised): 3.4 min on 16 vCPUs (Intel Xeon)."]}}